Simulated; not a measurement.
{"formula": "NbV2Pd9", "space_group": "P4/mmm", "property": "Bader charges", "method": {"name": "r²SCAN, with Bader's analysis of the density", "program": "our DFT code", "known_error": "In our tests on over 100 crystals, our DFT code's and VASP's mean charges of an element differed by 0.01 e in the median, and by about 0.3 e at most, in perchlorates, where our DFT code's match a calculation with all the electrons."}, "notes": ["A Bader charge is not an oxidation state: in a salt it's usually smaller, and in an alloy it also counts how the atoms share the space.", "Our own script averages the atoms' charges, and gives any maximum of the density on a bond between two like atoms of a non-metal or metalloid to those atoms.", "Electrons between the atoms, as in an electride, count as an atom's unless the density has a maximum there.", "The remaining notes are on the crystal's structure and ground state.", "r²SCAN can give a metal moments that are too large, or that the real one lacks, and can choose the wrong order."], "caution": "The crystal's structure or ground state is in some doubt; see the notes after the results.", "values": {"mean_charges_e": {"Nb": 1.53, "V": 1.24, "Pd": -0.45}, "mean_basin_volumes_Å3": {"Nb": 12.6, "V": 10.4, "Pd": 16.2}}, "structure": {"cell": {"a": 3.928, "c": 11.598}, "sites": [["Nb", "1a", 0, 0, 0], ["V", "2g", 0, 0, 0.342], ["Pd", "1c", 0.5, 0.5, 0], ["Pd", "2e", 0, 0.5, 0.5], ["Pd", "2h", 0.5, 0.5, 0.3325], ["Pd", "4i", 0, 0.5, 0.1661]], "relaxed_in": "r²SCAN", "starting_structure": "a calculated one from the Alexandria database"}, "ground_state": {"method": "r²SCAN", "program": "our DFT code", "energy_above_hull_meV_per_atom": 15, "magnetic_order": "ferromagnetic", "kind_of_order_is_decided_in_this_method": false}, "notes_on_the_results": {"notes": ["The remaining notes are on the crystal's structure and ground state.", "The magnetic order is undecided, since the lowest states are too close to rank with confidence."]}, "run_times": {"this_property": ["Our DFT code, r²SCAN single point with Bader charges (12 atoms, 486 k-points, spin-polarised): 41 s on 16 vCPUs (AMD EPYC)."]}}